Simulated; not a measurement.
{"property": "energy of a planar fault", "host": "Ag", "host_structure": "fcc", "fault": "intrinsic stacking fault on (1 1 1)", "condition": "+3% of normal strain", "series": ["The intrinsic stacking fault on (1 1 1) in fcc Ag, by normal strain"], "definition": "The energy is the excess over the perfect crystal, for each unit of the fault's area. The strain lies along the normal, with the plane's lattice held. Every functional's energy is at r²SCAN's constant normal stress, and counts the work done against that, which is most of the strain's effect, so their agreement on it says little.", "method": "r²SCAN, with plane waves and PAW, in a periodic cell of 11 atoms with no vacuum, and one fault in its 27 Å. The stacking defines the structure, so none was searched for. The atoms and the cell relaxed along the normal, keeping the threefold symmetry. The plane waves faded out smoothly about a cutoff of 420 eV, with Gaussian smearing of 0.2 eV, and energies are taken to zero width. It was relaxed on 21×21×3 k-points, and its energy is on 38×38×4. The DFT code's search for lower electronic states ran on each final structure, and included magnetic ones. PBEsol, RPBE and LDA repeated it as single points on r²SCAN's structures, at 330, 330 and 330 eV. The structures were scaled by 0.988 for PBEsol, 1.026 for RPBE and 0.975 for LDA, which brings the pure host to that functional's own volume. There is no spin–orbit coupling, and no vibration or temperature. Neighbours are listed out to 3.54 Å, or to 1.22 times the nearest one's distance if that is more.", "known_errors": "Against measured intrinsic faults in eight fcc metals, three of them from compilations, the median error was 7% (11 mJ/m²) in r²SCAN, 9% in PBEsol and 21% in RPBE. Other stackings weren't checked, nor any hcp metal but Co. Cells half as long again moved 14 faults' energies by 1.2 mJ/m² (0.5%) on average, and at most by 9 (2.5%). A metal's expansion is an estimate, corrected by the finer mesh's stress and a guessed stiffness, and can differ by 0.05 Å from its relaxed structure's. The effect of strain or of carriers hasn't been checked against measurements.", "fault_energy_mJ_per_m2": {"r2SCAN": 11.4, "PBEsol": 17.0, "RPBE": 5.8, "LDA": 20.5}, "agreement": "The methods agree on the sign. They span 14.7, or 107% of their mean size.", "at_the_fault_r2SCAN": {"energy_for_each_cell_of_the_plane_meV": 5.2, "area_of_that_cell_ang2": 7.3, "on_the_coarser_mesh_mJ_per_m2": 9.5, "expansion_along_the_normal_ang": 0.01, "layers_by_cubic_or_hexagonal_stacking": "ccccchhcccc", "nearest_inequivalent_atoms": [{"element": "Ag", "height_ang": -3.67, "stacking": "cubic", "neighbours_ang": "6 Ag at 2.903, 6 Ag at 2.962", "bader_charge_e": 0.0}, {"element": "Ag", "height_ang": -1.22, "stacking": "hexagonal", "neighbours_ang": "6 Ag at 2.903, 6 Ag at 2.966", "bader_charge_e": 0.0}]}, "perfect_crystal_r2SCAN": {"space_group": "Fm-3m (225)", "unstrained_cell_to_which_the_indices_refer": {"a_ang": 4.105, "b_ang": 4.105, "c_ang": 4.105, "alpha": 90.0, "beta": 90.0, "gamma": 90.0}, "bulk_modulus_at_fixed_shape_and_sites_GPa": 103, "stress_xx_yy_zz_GPa_tension_positive": [1.9, 1.9, 4.2], "atoms": [{"element": "Ag", "neighbours_ang": "6 Ag at 2.903, 6 Ag at 2.961", "bader_charge_e": 0.0}]}, "structure_r2SCAN": {"space_group": "P-3m1 (164)", "cell_ang": [[2.903, 0.0, 0.0], [1.451, 2.514, 0.0], [0.0, 0.0, 26.868]], "atoms_ang": ["Ag 0.000 0.000 -0.007", "Ag 2.903 1.676 2.434", "Ag 1.451 0.838 4.875", "Ag 0.000 0.000 7.316", "Ag 2.903 1.676 9.758", "Ag 1.451 0.838 12.202", "Ag 2.903 1.676 14.652", "Ag 1.451 0.838 17.096", "Ag 0.000 0.000 19.538", "Ag 2.903 1.676 21.979", "Ag 1.451 0.838 24.420"]}, "run_times": ["r²SCAN relaxation of the perfect crystal, in the DFT code (1 atoms): 11 s on 8 vCPUs (AMD EPYC).", "r²SCAN relaxation of a fault, with single points of it and of the perfect crystal, in the DFT code (11 atoms): 269 s on 16 vCPUs (AMD EPYC).", "PBEsol search for the perfect crystal's volume, in the DFT code (1 atoms): 5 s on 8 vCPUs (AMD EPYC).", "PBEsol single points on r²SCAN's structures, in the DFT code (11 atoms): 218 s on 16 vCPUs (Intel Xeon).", "RPBE search for the perfect crystal's volume, in the DFT code (1 atoms): 6 s on 8 vCPUs (AMD EPYC).", "RPBE single points on r²SCAN's structures, in the DFT code (11 atoms): 243 s on 16 vCPUs (Intel Xeon).", "LDA search for the perfect crystal's volume, in the DFT code (1 atoms): 4 s on 8 vCPUs (AMD EPYC).", "LDA single points on r²SCAN's structures, in the DFT code (11 atoms): 228 s on 16 vCPUs (Intel Xeon)."]}